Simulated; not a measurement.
{"formula": "Ag5SbO4", "space_group": "C2/m", "property": "electric field gradients and quadrupole couplings", "method": {"name": "r²SCAN", "program": "dft", "known_error": "In our tests on 74 crystals, 83 quadrupole couplings of various elements lay typically 10% from the measured ones, and within 25% four times in five, though small ones can be far off."}, "notes": ["The gradients are for atoms at rest. Vzz is the tensor's principal value of largest size. A coupling is the size of eQVzz/h, for the isotope's tabulated quadrupole moment Q (Stone, IAEA, INDC(NDS)-0833, 2021). A site's number counts its element's sites in the structure's order.", "Spin–orbit coupling is left out, which can move the gradients at and beside Sb. In our tests it moved some heavy elements' by next to nothing, and Bi's in Bi₂Se₃ by over half."], "caution": "Some of these results are doubtful; see the notes after them.", "structure": {"cell": {"a": 13.244, "b": 3.09, "c": 7.082, "beta": 101.91}, "sites": [["Ag", "2a", 0, 0, 0], ["Ag", "4i", 0.3171, 0, 0.7185], ["Ag", "4i", 0.3239, 0, 0.1195], ["Sb", "2c", 0, 0, 0.5], ["O", "4i", 0.1475, 0, 0.5192], ["O", "4i", 0.4878, 0, 0.3052]], "relaxed_in": "r²SCAN", "starting_structure": "a calculated one from the Alexandria database"}, "values": {"sites": {"Ag1": {"Vzz_1e21_V_per_m2": -1.95, "asymmetry": 0.11}, "Ag2": {"Vzz_1e21_V_per_m2": -3.15, "asymmetry": 0.6}, "Ag3": {"Vzz_1e21_V_per_m2": -8.9, "asymmetry": 0.05}, "Sb": {"Vzz_1e21_V_per_m2": -23.1, "asymmetry": 0.5, "Vzz_axis": "towards a neighbouring O", "isotope": "121Sb", "quadrupole_coupling_size_MHz": 304, "highest_NQR_line_MHz": 87.2}, "O1": {"Vzz_1e21_V_per_m2": 9.96, "asymmetry": 0.87, "isotope": "17O", "quadrupole_coupling_size_MHz": 6.16, "highest_NQR_line_MHz": 1.66}, "O2": {"Vzz_1e21_V_per_m2": -7.64, "asymmetry": 0.42, "isotope": "17O", "quadrupole_coupling_size_MHz": 4.73, "highest_NQR_line_MHz": 1.37}}}, "ground_state": {"method": "r²SCAN", "program": "dft", "energy_above_hull_meV_per_atom": 77, "magnetic_order": "none"}, "notes_on_the_results": {"notes": ["By Löwdin's projections, Sb's p orbital along the axis of Vzz holds 0.62 electrons, and the two across it 0.61 each on average. These counts move charge from anions to cations, so they compare only between sites with like neighbours, and to about 0.03 electron. In our tests an imbalance of under 0.2 electron followed the gradient poorly.", "At Ag1, Ag2, Ag3, O1 and O2, a coarser mesh of k-points may change the gradient by up to a quarter, or by 0.04 × 10²¹ V/m² where it is small.", "Where the asymmetry is near 1, Vzz's sign and axis say little."]}, "run_times": {"this_property": ["r²SCAN single point with electric field gradients, 2 runs (10 atoms): 23 s (1,536 k-points) and 41 s (3,000 k-points) on 16 vCPUs (AMD EPYC).", "r²SCAN single point (10 atoms, 648 k-points): 11 s on 16 vCPUs (AMD EPYC).", "Together these used 20 vCPU-minutes."]}}